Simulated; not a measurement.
{"formula": "ErZnGa", "space_group": "P6_3mc", "property": "plasma frequency and Fermi velocity", "method": {"name": "r²SCAN", "program": "Our DFT code and BoltzTraP2 26.3.1", "known_error": "In our tests on 28 metals, its plasma frequencies missed the measured ones by 13% in the median and were mostly too high, most of all in the magnets Fe and FeSn, at 1.7 and 2.6 times the measured."}, "notes": ["BoltzTraP2 interpolated the bands from 336 irreducible k-points. The sums over the Fermi surface are at 300 K, without spin–orbit coupling. The plasma frequency is Drude's, unscreened. All electrons are taken to have one mean free path λ, which isn't calculated. Correlations that make electrons heavier are left out.", "The remaining notes are on the crystal's structure and ground state.", "Er is calculated as trivalent, with its 4f electrons held in the core, so their moment and levels are left out. Its PAW file is pslibrary's, regenerated with an added f projector that was set by agreement with VASP."], "caution": "The crystal's structure or ground state is in some doubt; see the notes after the results.", "values": {"plasma_frequency_eV": 2.62, "rms_fermi_velocity_1e5_m_per_s": 6.63, "resistivity_times_mean_free_path_1e-16_ohm_m2": 48.9, "lowest_plasma_frequency_eV": 1.61, "highest_plasma_frequency_eV": 3.0, "resistivity_times_mean_free_path_along_best_axis_1e-16_ohm_m2": 38.3, "resistivity_times_mean_free_path_along_worst_axis_1e-16_ohm_m2": 110}, "structure": {"cell": {"a": 4.351, "c": 7.054}, "sites": [["Er", "2a", 0, 0, 0], ["Zn", "2b", "1/3", "2/3", 0.2098], ["Ga", "2b", "1/3", "2/3", 0.7845]], "relaxed_in": "r²SCAN", "starting_structure": "a calculated one from the Materials Project"}, "ground_state": {"method": "r²SCAN", "program": "our DFT code", "energy_above_hull_meV_per_atom": 0, "magnetic_order_without_4f_moments": "none"}, "notes_on_the_results": {"notes": ["The plasma frequency is 3.00 eV in the ab plane and 1.61 along c, with a root mean square of 2.62. On their own k-mesh, these sums have 0.11 states per eV and atom at the Fermi level.", "The resistivity times λ is 38.3 × 10⁻¹⁶ Ω m² in the ab plane and 110 along c, with a harmonic mean of 48.9.", "The remaining notes are on the crystal's structure and ground state.", "Learned potentials relaxed some other structures of this formula and put them higher, and DFT didn't calculate them, so one may still be lower."]}, "run_times": {"this_property": ["Our DFT code, r²SCAN single point with band energies, 2 runs (6 atoms, 486 k-points): 18 s (bands at 64 k-points) and 26 s (bands at 162 k-points) on 4 vCPUs (AMD EPYC).", "Our DFT code, r²SCAN single point with band energies, 3 runs (6 atoms, 486 k-points): from 9 s to 12 s (both of those: bands at 320 k-points) on 16 vCPUs (AMD EPYC), summing to 32 s.", "BoltzTraP2, band interpolation and Boltzmann transport, 3 runs (6 atoms): from 5 s (4 bands, 64 irreducible k-points) to 6 s (4 bands, 336 irreducible k-points) on 4 vCPUs (Intel Xeon), summing to 17 s.", "Together these used 13 vCPU-minutes."]}}